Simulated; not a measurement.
{"formula": "MgZrN2", "space_group": "R-3m", "property": "Seebeck coefficient against doping and temperature", "of": {"carriers": "electrons"}, "method": {"name": "Boltzmann equation at a constant relaxation time, on r²SCAN's bands with spin–orbit coupling", "program": "The DFT code and BoltzTraP2 26.3.1", "known_error": "In our only tests with gaps over 1 eV in r²SCAN, on three oxides and TiCoSb, whose gaps reach 2.2 eV, it fell short of all 14 measured coefficients, typically by a third."}, "notes": ["BoltzTraP2 interpolated the bands from 402 k-points that symmetry leaves distinct, and misses further points near the edges by about 2 meV.", "Each mass is that of one parabolic band with as many electrons and the same conductivity or Seebeck coefficient.", "The values without an axis are for grains of all orientations side by side.", "While one sign of carrier conducts, the coefficient depends on how the relaxation time changes with energy, and not on its length. The second set of values has scattering in proportion to the density of states, which in doped crystals missed measurements by more, nearly always falling short, and sometimes had the wrong sign.", "The highest power factor is sought among the dopings of 10¹⁷ to 10²¹ per cm³ that give the coefficient the carriers' own sign, and leave the Fermi level within 0.5 eV of the gap.", "Doping only moves the Fermi level in the static crystal's bands, which is crude at 10²¹ per cm³. Phonon drag and polarons are left out, and whether the crystal can be so doped or so heated isn't calculated.", "The remaining notes are on the crystal's structure and ground state.", "The gap in r²SCAN is typically 20 to 30% too narrow, by our tests."], "caution": "The crystal's structure or ground state is in some doubt; see the notes after the results.", "values": {"net_doping_per_cm3": [1e+18, 1e+19, 1e+20, 1e+21], "seebeck_coefficient_microvolt_per_K": {"300 K": [-493, -298, -124, -32], "600 K": [-585, -388, -199, -64], "900 K": [-639, -442, -249, -92]}, "seebeck_coefficient_with_scattering_by_density_of_states_microvolt_per_K": {"300 K": [-442, -249, -88, -16], "600 K": [-533, -337, -153, -33], "900 K": [-586, -388, -198, -53]}, "seebeck_coefficient_by_axis_microvolt_per_K": {"a": {"300 K": [-493, -298, -124, -32], "600 K": [-585, -388, -199, -64], "900 K": [-640, -442, -249, -93]}, "c": {"300 K": [-493, -298, -124, -32], "600 K": [-584, -387, -198, -63], "900 K": [-638, -441, -248, -91]}}, "conductivity_over_relaxation_time_1e18_per_ohm_m_s": {"300 K": [0.072, 0.72, 7.0, 60], "600 K": [0.069, 0.69, 6.8, 59], "900 K": [0.066, 0.66, 6.5, 58]}, "conductivity_over_relaxation_time_by_axis_1e18_per_ohm_m_s": {"a": {"300 K": [0.074, 0.74, 7.2, 62], "600 K": [0.071, 0.71, 7.0, 61], "900 K": [0.068, 0.68, 6.7, 60]}, "c": {"300 K": [0.069, 0.68, 6.6, 56], "600 K": [0.065, 0.65, 6.4, 55], "900 K": [0.062, 0.62, 6.1, 54]}}, "undoped_seebeck_coefficient_microvolt_per_K": {"900 K": -391}, "undoped_seebeck_coefficient_with_scattering_by_density_of_states_microvolt_per_K": {"900 K": -743}, "undoped_seebeck_coefficient_by_axis_microvolt_per_K": {"a": {"900 K": -444}, "c": {"900 K": -289}}, "undoped_conductivity_over_relaxation_time_1e18_per_ohm_m_s": {"900 K": 0.0025}, "undoped_conductivity_over_relaxation_time_by_axis_1e18_per_ohm_m_s": {"a": {"900 K": 0.0025}, "c": {"900 K": 0.0025}}, "undoped_carriers_of_each_sign_per_cm3": {"900 K": 2.7e+16}, "fermi_level_above_the_conduction_band_bottom_eV": {"300 K": [-0.08, -0.02, 0.07, 0.33], "600 K": [-0.22, -0.1, 0.04, 0.32], "900 K": [-0.38, -0.2, -0.01, 0.31]}, "conductivity_mass_in_electron_masses": {"300 K": [0.39, 0.39, 0.4, 0.47], "600 K": [0.41, 0.41, 0.42, 0.47], "900 K": [0.43, 0.43, 0.43, 0.48]}, "seebeck_mass_in_electron_masses": {"300 K": [1.0, 1.0, 1.0, 1.1], "600 K": [1.0, 1.0, 1.0, 1.1], "900 K": [1.0, 1.0, 1.0, 1.1]}, "highest_power_factor_over_relaxation_time_1e10_W_per_m_K2_s": {"300 K": 11, "600 K": 30, "900 K": 53}, "doping_at_that_power_factor_per_cm3": {"300 K": 9e+19, "600 K": 3e+20, "900 K": 5e+20}, "seebeck_coefficient_at_that_power_factor_microvolt_per_K": {"300 K": -134, "600 K": -134, "900 K": -136}, "gap_of_these_bands_eV": 1.44}, "structure": {"cell": {"a": 3.214, "c": 15.383}, "sites": [["Mg", "3a", 0, 0, 0], ["Zr", "3b", 0, 0, 0.5], ["N", "6c", 0, 0, 0.2461]], "relaxed_in": "r²SCAN", "starting_structure": "a calculated one from the Alexandria database"}, "ground_state": {"method": "r²SCAN", "program": "dft", "energy_above_hull_meV_per_atom": 11, "magnetic_order": "none"}, "notes_on_the_results": {"notes": ["The bands have a gap of 1.44 eV, against a gap of 1.45 eV without spin–orbit coupling.", "Within 0.3 eV of their bottom, the conduction bands have minima at the zone-boundary point k = (0, 0.5, 1) (3 valleys). Here k is in the reciprocal axes of the conventional cell. Valleys with a barrier of under 15 meV between them count as one.", "The undoped values hang on the gap, and the coefficient above all on the assumption that electrons and holes have the same relaxation time. At 900 K they hold only for a perfect crystal, since a real one's defects can outnumber so few carriers. At 300 and 600 K the gap is too wide for the sums to give them.", "The remaining notes are on the crystal's structure and ground state.", "The crystal lies 11 meV per atom above another structure of this formula, one from the Materials Project in space group I4_1/amd."]}, "run_times": {"this_property": ["r²SCAN+SOC single point with band energies, 3 runs (4 atoms, 196 k-points): from 8 s (bands at 98 k-points) to 13 s (bands at 171 k-points) on 4 vCPUs (AMD EPYC), summing to 34 s.", "BoltzTraP2, band interpolation and Boltzmann transport (4 atoms, 4 bands, 402 irreducible k-points): 8 s on 4 vCPUs (AMD EPYC).", "BoltzTraP2, band interpolation and search for valleys (4 atoms, 4 bands, 402 irreducible k-points): 6 s on 4 vCPUs (AMD EPYC).", "Together these used 3.2 vCPU-minutes."]}}